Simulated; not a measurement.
{"material": "ZrOs₂ on AlGaSb₂(001)", "family": "metallic compounds on III–V and II–VI semiconductors", "design": {"semiconductor": "AlGaSb2", "face": "(001)", "contact": "ZrOs2"}, "name": "ZrOs₂ on AlGaSb₂(001)", "semiconductor": "AlGaSb2", "semiconductor_face": "(001)", "contact": "ZrOs2", "contact_structure": "relaxed from COD 1539255", "contact_space_group": "P6_3/mmc", "spin": "none, so any magnetic order is left out", "terminating_element": null, "segregated_element": null, "method": "Periodic cells of alternating semiconductor and contact, each with two interfaces and its own orientation of the contact, which takes the strain. The learned potential PET-MAD chose each cell's endings and arrangement. Our DFT code then relaxed all but the semiconductor's middle in r²SCAN (PAW, 480 eV). A barrier joins r²SCAN's Fermi level to the bulk's HSE06 band edges through the electrostatic potential in that middle, with spin–orbit coupling in the valence edge. It and the interface energy are means of the cell's two interfaces. The interface energy is against the bulk semiconductor and the strained contact, whose strain energy is the learned potential's, at the chemical potentials given, which are in the middle of any range that is left free, and against the pure element for any added atoms. That with no reservoir has each cell at the potentials that favour it least, of those that the two crystals allow with the difference between the two mixed elements held as given. A relaxation has settled once its forces are under 0.12 eV/Å and the next step promises under 0.03 eV, or once they are under 0.35 eV/Å and two steps have gained under 0.03 eV.", "check_against_measurements": {"summary": "This method failed its comparison with measurements on such contacts. Against 47 published barriers of cleanly laid contacts on III–V crystals, nearly all pure metals and two on an antimony-covered face, it was 0.30 eV off (root mean square), and 0.19 eV too low on average. The difference between two contacts on one crystal was 0.22 eV off, which is worse than the 0.17 eV of predicting none, though the difference between two semiconductors under one metal did beat that. These compounds, the ordered alloys and interface energies are unchecked. So these values are this method's, and aren't known to be a real contact's.", "properties": {}}, "notes": ["with one cell, the barrier is that of the arrangement found, and another search could give a different one", "every interface is clean and at 0 K; the search lets the outer 3 to 4 Å of each crystal mix, which for a reactive metal can take up most or all of the contact, as that may be only 11 Å thick", "the search is short and can miss the lowest arrangement, and the barriers have no image lowering or band bending", "the k-mesh is shifted to leave out the zone's centre, so states at a band's very edge aren't sampled; a negative barrier means that the Fermi level lies in the band, and its size is rough", "VASP supplied the band edges' small steps from the k-mesh to the true extrema, and the spin–orbit shift", "the two mixed elements' chemical potentials differ as the energies of formation of AlSb and GaSb do, or as nearly as the contact allows", "AlGaSb₂ is an ordered crystal, which stands for the alloy with equal parts", "a parent compound's calculated gap is 0.2 to 0.4 eV too narrow, so this crystal's is probably narrower than the real alloy's"], "caution": "Some of these results are doubtful; see the notes after them.", "electron_barrier_eV": 0.46, "hole_barrier_eV": 0.39, "hse06_band_gap_eV": 0.85, "interface_energy_J_per_m2": 0.81, "interface_energy_with_no_reservoir_J_per_m2": 1.33, "values_are": "means over the cells", "cells_without_a_result": 0, "barrier_standard_error_eV": 0.14, "barrier_standard_error_is": "from the 0.14 eV by which such a contact's cells usually scatter", "chemical_potentials_against_the_elements_eV": {"Al": -0.3, "Ga": -0.23, "Sb": -0.23, "Zr": -0.65, "Os": -0.32}, "cells": [{"contact_face": "(0001)", "contact_strains_percent": [0.6, -3.2], "area_angstrom2": 114.0, "formula": "Al24Ga24Os65Sb53Zr42", "electron_barrier_eV": 0.46, "hole_barrier_eV": 0.39, "interface_energy_J_per_m2": 0.81, "depth_of_the_deepest_atom_whose_bonding_differs_from_the_bulks_angstrom": 3.5, "k_mesh": [4, 2, 1], "largest_force_eV_per_angstrom": 0.106, "relaxation_settled": true, "thickest_mixed_layer_angstrom": 0.7, "contact_atoms": 107, "contact_atoms_over_3.6_angstrom_from_the_semiconductors": 75, "structure_from_the_learned_potential": {"lattice_angstrom": [[-8.716, 0.0, 0.0], [-4.358, -13.075, 0.0], [-4.105, -1.315, 40.883]], "species": ["Os", "Os", "Os", "Os", "Os", "Os", "Os", "Os", "Os", "Os", "Os", "Os", "Os", "Os", "Os", "Zr", "Zr", "Zr", "Zr", "Zr", "Os", "Os", "Os", "Os", "Os", "Zr", "Zr", "Zr", "Zr", "Zr", "Al", "Sb", "Sb", "Al", "Sb", "Sb", "Sb", "Al", "Al", "Al", "Al", "Sb", "Sb", "Sb", "Sb", "Sb", "Sb", "Ga", "Ga", "Ga", "Ga", "Ga", "Ga", "Sb", "Sb", "Sb", "Sb", "Sb", "Sb", "Al", "Al", "Al", "Al", "Al", "Al", "Sb", "Sb", "Sb", "Sb", "Sb", "Sb", "Ga", "Ga", "Ga", "Ga", "Ga", "Ga", "Sb", "Sb", "Sb", "Sb", "Sb", "Sb", "Al", "Al", "Al", "Al", "Al", "Al", "Sb", "Sb", "Sb", "Sb", "Sb", "Sb", "Ga", "Ga", "Ga", "Ga", "Ga", "Ga", "Sb", "Sb", "Sb", "Sb", "Sb", "Sb", "Al", "Al", "Al", "Al", "Al", "Al", "Sb", "Sb", "Sb", "Sb", "Sb", "Sb", "Ga", "Ga", "Ga", "Ga", "Zr", "Zr", "Sb", "Ga", "Sb", "Sb", "Sb", "Sb", "Sb", "Ga", "Zr", "Zr", "Zr", "Zr", "Zr", "Os", "Os", "Os", "Os", "Os", "Zr", "Zr", "Zr", "Zr", "Zr", "Os", "Os", "Os", "Os", "Os", "Os", "Os", "Os", "Os", "Os", "Os", "Os", "Os", "Os", "Os", "Zr", "Zr", "Zr", "Zr", "Zr", "Os", "Os", "Os", "Os", "Os", "Zr", "Zr", "Zr", "Zr", "Zr", "Os", "Os", "Os", "Os", "Os", "Os", "Os", "Os", "Os", "Os", "Os", "Os", "Os", "Os", "Os", "Zr", "Zr", "Zr", "Zr", "Zr", "Os", "Os", "Os", "Os", "Os", "Zr", "Zr", "Zr", "Zr", "Zr"], "cartesian_positions_angstrom": [[-5.326, -6.74, -15.658], [-9.691, -6.825, -15.64], [-5.332, -1.507, -15.589], [-3.21, -5.474, -15.6], [-7.576, -2.852, -15.577], [-7.57, -8.092, -15.587], [-5.334, -4.183, -15.575], [-11.939, -10.702, -15.563], [-9.695, -4.148, -15.585], [-9.695, -12.04, -15.558], [-0.975, -1.578, -15.555], [-3.208, -0.231, -15.536], [-9.691, -9.38, -15.551], [-5.334, -9.417, -15.535], [-5.335, -11.987, -15.489], [-7.533, -5.465, -14.113], [-3.167, -2.869, -14.079], [-3.172, -8.09, -14.048], [-7.524, -0.255, -14.002], [-7.515, -10.702, -13.991], [-6.056, -7.915, -13.447], [-10.41, -5.581, -13.455], [-6.065, -2.765, -13.432], [-10.426, -10.725, -13.406], [-1.713, -0.32, -13.336], [-4.623, -5.453, -12.999], [-8.99, -8.065, -12.969], [-4.587, -0.264, -12.913], [-8.985, -2.89, -12.94], [-4.573, -10.703, -12.838], [-6.718, -12.045, -11.386], [-6.98, -4.344, -11.41], [-2.636, -4.038, -11.392], [-9.053, -10.794, -11.316], [-6.767, -9.32, -11.329], [-11.323, -9.138, -11.218], [-11.373, -12.313, -11.173], [-6.322, -1.819, -11.045], [-10.64, -6.542, -11.048], [-2.024, -1.494, -11.027], [-6.295, -6.803, -10.994], [-8.602, -2.075, -9.367], [-4.233, -2.009, -9.324], [-4.168, -6.573, -9.342], [-8.554, -6.573, -9.318], [-5.157, -11.088, -9.195], [-8.172, -10.927, -8.8], [-8.709, -8.6, -7.64], [-8.711, -4.326, -7.787], [-4.402, -8.735, -7.766], [-4.349, -4.331, -7.782], [-4.368, -0.088, -7.591], [-0.019, -0.07, -7.669], [-10.896, -8.716, -6.152], [-2.179, -4.358, -6.152], [-6.537, -8.716, -6.152], [-6.537, -4.358, -6.152], [-6.537, 0.0, -6.152], [-2.179, 0.0, -6.152], [-10.896, -10.896, -4.608], [-2.179, -6.537, -4.608], [-6.537, -10.896, -4.608], [-6.537, -6.537, -4.608], [-6.537, -2.179, -4.608], [-2.179, -2.179, -4.608], [-8.716, -10.896, -3.064], [-8.716, -6.537, -3.064], [-4.358, -10.896, -3.064], [-4.358, -6.537, -3.064], [-4.358, -2.179, -3.064], [-8.716, -2.179, -3.064], [-8.716, -8.716, -1.532], [-8.716, -4.358, -1.532], [-4.358, -8.716, -1.532], [-4.358, -4.358, -1.532], [-4.358, 0.0, -1.532], [0.0, 0.0, -1.532], [-10.896, -8.716, 0.0], [-2.179, -4.358, 0.0], [-6.537, -8.716, 0.0], [-6.537, -4.358, 0.0], [-6.537, 0.0, 0.0], [-2.179, 0.0, 0.0], [-10.896, -10.896, 1.544], [-2.179, -6.537, 1.544], [-6.537, -10.896, 1.544], [-6.537, -6.537, 1.544], [-6.537, -2.179, 1.544], [-2.179, -2.179, 1.544], [-8.716, -10.896, 3.088], [-8.716, -6.537, 3.088], [-4.358, -10.896, 3.088], [-4.358, -6.537, 3.088], [-4.358, -2.179, 3.088], [-8.716, -2.179, 3.088], [-8.716, -8.716, 4.62], [-8.716, -4.358, 4.62], [-4.358, -8.716, 4.62], [-4.358, -4.358, 4.62], [-4.358, 0.0, 4.62], [0.0, 0.0, 4.62], [-10.896, -8.716, 6.152], [-2.179, -4.358, 6.152], [-6.537, -8.716, 6.152], [-6.537, -4.358, 6.152], [-6.537, 0.0, 6.152], [-2.179, 0.0, 6.152], [-10.805, -10.886, 7.711], [-2.163, -6.532, 7.776], [-6.62, -10.895, 7.65], [-6.58, -6.531, 7.764], [-6.497, -2.182, 7.617], [-2.215, -2.183, 7.636], [-8.705, -2.333, 9.06], [-4.367, -2.335, 9.148], [-8.723, -6.839, 9.283], [-4.399, -11.096, 9.158], [-8.66, -10.54, 9.38], [-4.382, -6.666, 9.376], [-8.762, -12.931, 10.434], [-8.773, -4.535, 10.53], [-8.732, -0.261, 10.632], [-4.28, -8.95, 10.806], [-6.306, -10.815, 11.754], [-4.623, -2.1, 12.003], [-2.22, -4.04, 12.135], [-4.28, -6.19, 12.131], [-6.717, -7.979, 12.147], [-10.812, -8.052, 12.185], [-2.158, -0.577, 12.288], [-11.038, -12.986, 12.316], [-6.906, -4.005, 12.476], [-8.762, -9.812, 12.43], [-4.342, -9.339, 13.867], [-8.718, -6.656, 13.969], [-8.66, -1.672, 13.998], [-8.709, -12.087, 13.95], [-4.336, -4.225, 14.142], [-5.832, -11.92, 14.309], [-5.779, -6.709, 14.379], [-5.841, -1.63, 14.41], [-10.19, -9.414, 14.475], [-1.424, -4.214, 14.603], [-7.257, -9.384, 14.997], [-2.874, -6.807, 15.07], [-2.898, -1.589, 15.081], [-11.662, -12.007, 15.06], [-7.301, -4.169, 15.326], [-5.071, -8.107, 16.52], [-5.089, -0.233, 16.552], [-7.307, -6.804, 16.564], [-5.089, -10.68, 16.544], [-0.73, -0.277, 16.557], [-7.315, -12.015, 16.546], [-9.43, -8.078, 16.592], [-9.432, -10.746, 16.6], [-5.08, -2.877, 16.652], [-11.684, -9.412, 16.611], [-9.446, -2.833, 16.705], [-5.07, -5.467, 16.676], [-7.329, -1.54, 16.673], [-2.959, -4.171, 16.698], [-9.444, -5.536, 16.738], [-7.259, -4.178, 18.322], [-2.912, -1.526, 18.215], [-11.637, -12.017, 18.19], [-7.26, -9.402, 18.158], [-2.914, -6.81, 18.214], [-5.821, -6.82, 18.784], [-1.452, -4.16, 18.864], [-5.803, -1.53, 18.813], [-5.818, -11.998, 18.759], [-10.177, -9.423, 18.784], [-4.34, -4.164, 19.424], [-8.719, -1.536, 19.388], [-8.711, -12.007, 19.364], [-4.364, -9.409, 19.354], [-8.716, -6.81, 19.385], [-8.653, -4.167, 20.994], [-4.302, -1.547, 20.984], [-4.308, -12.015, 20.946], [-8.661, -9.411, 20.949], [-4.302, -6.796, 20.945], [-6.545, -2.889, 20.986], [-2.193, -0.28, 20.956], [-10.911, -10.756, 20.941], [-6.552, -8.141, 20.954], [-2.192, -5.526, 20.989], [-6.545, -5.448, 20.947], [-2.191, -2.817, 21.002], [-6.547, -0.208, 20.977], [-6.55, -10.678, 20.945], [-10.906, -8.066, 20.956], [-4.365, -4.167, 22.561], [-8.71, -1.538, 22.552], [-8.719, -12.014, 22.558], [-4.35, -9.419, 22.523], [-8.707, -6.782, 22.532], [-5.809, -6.797, 23.1], [-1.461, -4.152, 23.134], [-5.81, -1.535, 23.156], [-5.818, -12.017, 23.126], [-10.168, -9.43, 23.109], [-7.264, -4.161, 23.714], [-2.919, -1.542, 23.738], [-11.624, -12.017, 23.749], [-7.264, -9.416, 23.704], [-2.906, -6.784, 23.684]]}, "structure_relaxed_in_r2scan": {"lattice_angstrom": [[-8.716, 0.0, 0.0], [-4.358, -13.075, 0.0], [-4.076, -1.32, 40.919]], "species": ["Os", "Os", "Os", "Os", "Os", "Os", "Os", "Os", "Os", "Os", "Os", "Os", "Os", "Os", "Os", "Zr", "Zr", "Zr", "Zr", "Zr", "Os", "Os", "Os", "Os", "Os", "Zr", "Zr", "Zr", "Zr", "Zr", "Al", "Sb", "Sb", "Al", "Sb", "Sb", "Sb", "Al", "Al", "Al", "Al", "Sb", "Sb", "Sb", "Sb", "Sb", "Sb", "Ga", "Ga", "Ga", "Ga", "Ga", "Ga", "Sb", "Sb", "Sb", "Sb", "Sb", "Sb", "Al", "Al", "Al", "Al", "Al", "Al", "Sb", "Sb", "Sb", "Sb", "Sb", "Sb", "Ga", "Ga", "Ga", "Ga", "Ga", "Ga", "Sb", "Sb", "Sb", "Sb", "Sb", "Sb", "Al", "Al", "Al", "Al", "Al", "Al", "Sb", "Sb", "Sb", "Sb", "Sb", "Sb", "Ga", "Ga", "Ga", "Ga", "Ga", "Ga", "Sb", "Sb", "Sb", "Sb", "Sb", "Sb", "Al", "Al", "Al", "Al", "Al", "Al", "Sb", "Sb", "Sb", "Sb", "Sb", "Sb", "Ga", "Ga", "Ga", "Ga", "Zr", "Zr", "Sb", "Ga", "Sb", "Sb", "Sb", "Sb", "Sb", "Ga", "Zr", "Zr", "Zr", "Zr", "Zr", "Os", "Os", "Os", "Os", "Os", "Zr", "Zr", "Zr", "Zr", "Zr", "Os", "Os", "Os", "Os", "Os", "Os", "Os", "Os", "Os", "Os", "Os", "Os", "Os", "Os", "Os", "Zr", "Zr", "Zr", "Zr", "Zr", "Os", "Os", "Os", "Os", "Os", "Zr", "Zr", "Zr", "Zr", "Zr", "Os", "Os", "Os", "Os", "Os", "Os", "Os", "Os", "Os", "Os", "Os", "Os", "Os", "Os", "Os", "Zr", "Zr", "Zr", "Zr", "Zr", "Os", "Os", "Os", "Os", "Os", "Zr", "Zr", "Zr", "Zr", "Zr"], "cartesian_positions_angstrom": [[-5.354, -6.732, -15.707], [-9.718, -6.809, -15.69], [-5.354, -1.513, -15.625], [-3.23, -5.481, -15.613], [-7.596, -2.836, -15.586], [-7.594, -8.081, -15.606], [-5.358, -4.167, -15.601], [-11.966, -10.706, -15.58], [-9.734, -4.132, -15.617], [-9.722, -12.023, -15.59], [-1.008, -1.57, -15.555], [-3.23, -0.222, -15.536], [-9.715, -9.378, -15.588], [-5.374, -9.405, -15.548], [-5.372, -11.971, -15.494], [-7.581, -5.46, -14.162], [-3.202, -2.863, -14.098], [-3.209, -8.092, -14.097], [-7.539, -0.25, -14.024], [-7.533, -10.692, -13.985], [-6.051, -7.858, -13.454], [-10.431, -5.6, -13.46], [-6.078, -2.754, -13.437], [-10.473, -10.709, -13.44], [-1.736, -0.326, -13.31], [-4.663, -5.452, -13.032], [-9.031, -8.062, -13.003], [-4.608, -0.242, -12.967], [-9.013, -2.879, -12.966], [-4.591, -10.704, -12.814], [-6.739, -12.029, -11.366], [-7.01, -4.347, -11.458], [-2.645, -4.052, -11.424], [-9.068, -10.757, -11.327], [-6.782, -9.276, -11.382], [-11.322, -9.158, -11.224], [-11.324, -12.299, -11.202], [-6.297, -1.837, -11.025], [-10.625, -6.538, -11.019], [-2.017, -1.506, -11.015], [-6.26, -6.791, -10.948], [-8.571, -2.092, -9.368], [-4.207, -2.017, -9.312], [-4.137, -6.551, -9.319], [-8.522, -6.574, -9.315], [-5.131, -11.061, -9.181], [-8.141, -10.953, -8.819], [-8.701, -8.605, -7.643], [-8.704, -4.332, -7.781], [-4.401, -8.716, -7.758], [-4.336, -4.308, -7.766], [-4.365, -0.097, -7.58], [-0.015, -0.063, -7.685], [-10.896, -8.716, -6.152], [-2.179, -4.358, -6.152], [-6.537, -8.716, -6.152], [-6.537, -4.358, -6.152], [-6.537, 0.0, -6.152], [-2.179, 0.0, -6.152], [-10.896, -10.896, -4.608], [-2.179, -6.537, -4.608], [-6.537, -10.896, -4.608], [-6.537, -6.537, -4.608], [-6.537, -2.179, -4.608], [-2.179, -2.179, -4.608], [-8.716, -10.896, -3.064], [-8.716, -6.537, -3.064], [-4.358, -10.896, -3.064], [-4.358, -6.537, -3.064], [-4.358, -2.179, -3.064], [-8.716, -2.179, -3.064], [-8.716, -8.716, -1.532], [-8.716, -4.358, -1.532], [-4.358, -8.716, -1.532], [-4.358, -4.358, -1.532], [-4.358, 0.0, -1.532], [0.0, 0.0, -1.532], [-10.896, -8.716, 0.0], [-2.179, -4.358, 0.0], [-6.537, -8.716, 0.0], [-6.537, -4.358, 0.0], [-6.537, 0.0, 0.0], [-2.179, 0.0, 0.0], [-10.896, -10.896, 1.544], [-2.179, -6.537, 1.544], [-6.537, -10.896, 1.544], [-6.537, -6.537, 1.544], [-6.537, -2.179, 1.544], [-2.179, -2.179, 1.544], [-8.716, -10.896, 3.088], [-8.716, -6.537, 3.088], [-4.358, -10.896, 3.088], [-4.358, -6.537, 3.088], [-4.358, -2.179, 3.088], [-8.716, -2.179, 3.088], [-8.716, -8.716, 4.62], [-8.716, -4.358, 4.62], [-4.358, -8.716, 4.62], [-4.358, -4.358, 4.62], [-4.358, 0.0, 4.62], [0.0, 0.0, 4.62], [-10.896, -8.716, 6.152], [-2.179, -4.358, 6.152], [-6.537, -8.716, 6.152], [-6.537, -4.358, 6.152], [-6.537, 0.0, 6.152], [-2.179, 0.0, 6.152], [-10.785, -10.894, 7.715], [-2.171, -6.53, 7.773], [-6.625, -10.902, 7.669], [-6.578, -6.532, 7.759], [-6.503, -2.18, 7.625], [-2.225, -2.179, 7.647], [-8.712, -2.362, 9.086], [-4.381, -2.398, 9.155], [-8.725, -6.888, 9.242], [-4.382, -11.106, 9.16], [-8.66, -10.556, 9.398], [-4.389, -6.688, 9.405], [-8.786, -12.962, 10.417], [-8.781, -4.603, 10.531], [-8.728, -0.279, 10.64], [-4.257, -8.986, 10.807], [-6.262, -10.834, 11.805], [-4.635, -2.11, 12.017], [-2.23, -4.077, 12.146], [-4.3, -6.166, 12.145], [-6.746, -7.981, 12.151], [-10.797, -8.031, 12.183], [-2.156, -0.608, 12.316], [-11.032, -12.96, 12.322], [-6.9, -4.037, 12.492], [-8.773, -9.824, 12.438], [-4.368, -9.319, 13.843], [-8.702, -6.582, 13.956], [-8.646, -1.686, 14.017], [-8.684, -12.075, 13.977], [-4.358, -4.2, 14.174], [-5.84, -11.898, 14.327], [-5.772, -6.687, 14.356], [-5.849, -1.644, 14.404], [-10.188, -9.392, 14.488], [-1.438, -4.178, 14.618], [-7.256, -9.359, 14.993], [-2.858, -6.82, 15.044], [-2.889, -1.567, 15.109], [-11.657, -11.966, 15.057], [-7.265, -4.162, 15.371], [-5.064, -8.084, 16.5], [-5.079, -0.234, 16.536], [-7.308, -6.797, 16.568], [-5.103, -10.67, 16.563], [-0.74, -0.263, 16.548], [-7.328, -11.999, 16.587], [-9.44, -8.081, 16.586], [-9.438, -10.726, 16.624], [-5.069, -2.847, 16.674], [-11.695, -9.41, 16.628], [-9.441, -2.826, 16.724], [-5.05, -5.474, 16.656], [-7.328, -1.519, 16.666], [-2.952, -4.163, 16.707], [-9.449, -5.531, 16.739], [-7.237, -4.19, 18.333], [-2.914, -1.521, 18.231], [-11.631, -12.018, 18.187], [-7.251, -9.385, 18.151], [-2.921, -6.799, 18.198], [-5.839, -6.813, 18.773], [-1.438, -4.143, 18.866], [-5.805, -1.523, 18.818], [-5.81, -11.996, 18.76], [-10.176, -9.407, 18.788], [-4.327, -4.152, 19.441], [-8.7, -1.538, 19.416], [-8.715, -12.007, 19.392], [-4.357, -9.404, 19.374], [-8.723, -6.809, 19.395], [-8.658, -4.168, 21.014], [-4.307, -1.54, 21.004], [-4.311, -12.013, 20.965], [-8.667, -9.411, 20.954], [-4.311, -6.794, 20.943], [-6.533, -2.89, 21.004], [-2.184, -0.283, 20.96], [-10.9, -10.757, 20.949], [-6.544, -8.142, 20.955], [-2.186, -5.526, 20.985], [-6.536, -5.437, 20.948], [-2.183, -2.817, 21.012], [-6.541, -0.2, 21.012], [-6.544, -10.676, 20.943], [-10.902, -8.059, 20.967], [-4.353, -4.162, 22.566], [-8.707, -1.539, 22.55], [-8.711, -12.008, 22.559], [-4.343, -9.414, 22.521], [-8.698, -6.786, 22.522], [-5.821, -6.784, 23.113], [-1.464, -4.159, 23.16], [-5.806, -1.538, 23.194], [-5.823, -12.008, 23.144], [-10.166, -9.421, 23.128], [-7.263, -4.164, 23.724], [-2.917, -1.542, 23.764], [-11.625, -12.01, 23.777], [-7.26, -9.42, 23.709], [-2.906, -6.775, 23.678]]}}], "notes_on_the_results": {"notes": ["in cell 1 the two interfaces together are rich in the semiconductor's anions, as the search could choose among a face's endings and add atoms; a real contact with fewer to draw on could have another barrier", "the search could add or remove atoms at the chemical potentials given, as if from a reservoir, and the interface energy includes what that gained; had the two crystals been their only source, with pure elements left over or the alloy's proportions shifted, the same cells would give 1.33 J/m², or less if those elements reacted in turn", "along (001) this ordered alloy is a stack of pure planes, and the search tried only three of each face's four endings, so which parent compound's layer meets the contact, and a surplus of up to a plane, may come from that limit or from only a slight preference"]}, "run_times": ["structure search with the learned potential PET-MAD (208 atoms): 1,930 s on 16 vCPUs (AMD EPYC).", "r²SCAN relaxation in our DFT code (208 atoms): 339 s on 60 vCPUs (AMD EPYC).", "r²SCAN single point in our DFT code (208 atoms): 707 s on 60 vCPUs (AMD EPYC)."]}